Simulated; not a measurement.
{"formula": "MgCdTe2", "space_group": "P-4m2", "property": "point defect", "of": {"defect": "Al on Mg's site"}, "method": {"name": "HSE06 supercell at one k-point, with the atoms held where r²SCAN+rVV10 left them after a search in PBEsol, and corrected for its size", "program": "VASP 6.6.1, with our DFT code for the band gap and the permittivities, and pydefect 0.10.1 for the correction", "known_error": "Twenty donors' levels were 0.13 eV from measured ones on average, but the eight deeper than 0.1 eV were 0.3 off and the worst 1.2."}, "notes": ["Charges from +1 to −1 were calculated, in a supercell of 48 atoms whose images lie 12.1 Å apart. There, at one mean-value k-point, away from Γ, VASP relaxed eleven defect structures with PBEsol, and then, with r²SCAN+rVV10, the best at each charge that the defect held. A relaxation stops, often at its first step in the second functional, once it is predicted to gain under 4 meV more in the first or 8 meV in the second, and that gain is counted. One that runs out of steps may have up to 50 meV left. The size correction (after Kumagai and Oba) uses a static permittivity of 8.6 to 8.7 by axis.", "Only the nearest neighbours are listed, so longer bonds may be left out.", "A shallow level's depth isn't the hybrid's own, since the model takes its mass and permittivity from the study in r²SCAN.", "The remaining notes are on the crystal's structure and ground state.", "The gap in r²SCAN+rVV10 is typically 20 to 30% too narrow, by our tests.", "With spin–orbit coupling a gap in r²SCAN+rVV10 is usually too narrow, so it needn't be nearer the real one than the gap without."], "structure": {"cell": {"a": 4.589, "c": 6.454}, "sites": [["Mg", "1a", 0, 0, 0], ["Cd", "1c", 0.5, 0.5, 0.5], ["Te", "2g", 0, 0.5, 0.2445]], "relaxed_in": "r²SCAN+rVV10", "starting_structure": "a calculated one from the Materials Project"}, "values": {"host_band_gap_eV": 2.37, "stable_charges": [1, 0], "transition_levels": [{"charges": "+1/0", "above_valence_band_eV": 2.34, "below_conduction_band_eV": 0.03, "kind": "shallow donor"}]}, "ground_state": {"method": "r²SCAN+rVV10", "program": "our DFT code", "energy_above_hull_meV_per_atom": 3, "magnetic_order": "none"}, "notes_on_the_results": {"notes": ["VASP then ran HSE06 on three of the defect's structures and on the perfect cell, with the atoms held. Those are the states that were stable in r²SCAN or might become so, and the hybrid hasn't tested any other charge. The valence-band top is the perfect cell's highest level, moved by r²SCAN's step from its k-point to the true top, and the gap of 2.4 eV is HSE06's by our DFT code. These values leave out spin–orbit coupling, which narrows the ground state's gap by 0.25 eV.", "As the Fermi level rises through the gap, the defect's charge goes from +1 to 0. (+1/0) is shallow: no deeper state of its electron was found, and a hydrogen-like model with a calculated band mass of 0.17 free-electron masses binds it by roughly 0.03 eV. No negative state was found to be stable in the gap (though the crossing (+1/−1) lies only 0.13 eV inside the conduction band).", "Counting from the valence-band top, the study from r²SCAN+rVV10's energies, in the same gap, has (+1/0) shallow, about 0.03 eV from the conduction-band bottom by a hydrogen-like model.", "At a charge of +1, it has 4 Te at 2.65 Å, where Mg had 4 Te at 2.78 Å."]}, "run_times": {"this_property": ["Our DFT code, r²SCAN single point, 2 runs (4 atoms): 6 s (64 k-points) and 6 s (256 k-points) on 4 vCPUs (AMD EPYC).", "Our DFT code, r²SCAN single point with band energies, 3 runs (4 atoms): from 4 s (245 k-points, bands at 4 k-points) to 9 s (64 k-points, bands at 66 k-points) on 4 vCPUs, summing to 19 s.", "Our DFT code, HSE06 single point with band energies (4 atoms, 64 k-points, bands at 1 k-point): 11 s on 16 vCPUs (AMD EPYC).", "Our DFT code, r²SCAN DFPT Γ-point phonons, permittivity and Born charges with their ground state (4 atoms, 108 k-points, further k-points of its own for the field's response): 1.9 min on 4 vCPUs (Intel Xeon Platinum 8259CL).", "pydefect, finite-size charge corrections, 16 runs: 2 to 3 s each on 4 vCPUs, summing to 35 s.", "Its runs, timed or not, include those on the perfect crystal, and the semilocal search for the defect's structures."]}}